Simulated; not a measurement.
{"series": "Selective deposition: a molecule's loss from a layer of MeSO₃H [methanesulfonic acid] on bare Ru(0001), by each co-reactant", "what_changes": "the co-reactant", "about": "These values are gathered from the members' own records, and the series may have further members that aren't given here. A pair of members is compared in the methods that have both. The methods disagree on it if two put it in opposite orders, each by more than any stated margin, and it's otherwise too close to tell if one is within that margin. Signs are counted likewise. A percentage is null where the mean size is within the margin. Agreement between methods doesn't show that they're right.", "quantities": [{"quantity": "the energy of the fastest reaction's top, from the reactants, in eV", "methods_and_checks": ["Each member is the first loss from one small, full layer, of a molecule from its better-held half (or of the nearest pairs, for a disulfide). A molecule's going back as it came is left out of the losses by heat. Which sorts were searched depends on what lies near those molecules, such as a proton of the face's, so a difference between members may be their packings' doing. A lower path, or another reaction altogether, may exist. Plane-wave PAW DFT on slabs in the DFT code. Learned potentials proposed the structures, r²SCAN+rVV10 converged them, and any other method is a single point on those. Energies have no zero-point terms. The fastest of the searched reactions is taken for each member, by transition-state theory at 250 °C and 10 Pa, so its sort can change along the series. No rate can exceed the gas's collisions with a site. A star marks what is bound to the surface, and an amorphous face is one small patch, whose sites may not be typical. A product can fall back until its by-product leaves, or until a further step uses it up, which is assumed to take a second. An H atom that splits off an arriving molecule on a metal is assumed not to return. This method's transition states missed our check against measurements: r²SCAN+rVV10 put 18 of 19, mostly of small molecules on silicon and metals, lower against the gas than experiments do, and was off by 0.38 eV on average (76% of their mean size, or 3.7 decades in a rate at 250 °C), and rev-vdW-DF2 by 0.30 eV (59%). A second check judged r²SCAN+rVV10's mean errors by pass marks that we fixed beforehand. Its measurements are mostly of small molecules, and its desorptions mostly of weakly bound ones, near 200 K. The 55 free-energy barriers to desorption from metals were 22% off, mostly too high, which passes, but is no better than guessing one value for all (rev-vdW-DF2 was 30% off, mostly too low, and misses). Without Au and Ag r²SCAN+rVV10's error is 32%, which would miss. The 31 on bare oxides and graphite were 18% off, which passes (rev-vdW-DF2 was 29% off, and misses). The 20 prefactors of desorption were 1.5 decades off, mostly too high, which only just passes, but is no better than guessing one value for all. The 16 free-energy barriers to a first reaction on metals were 26% off, mostly too low, which misses (rev-vdW-DF2 was 26% off, mostly too low, and misses). The 14 free-energy barriers to a layer's decomposition on metals were 51% off, mostly too high, which misses, and is no better than guessing one value for all (rev-vdW-DF2 was 50% off, and misses). The worst was four times too high, in a perfect layer that left its fragments no free site, and 3 more layers gave no value. The 10 chances that a precursor reacts at a collision were 4.2 decades off, too high in 8, which misses, and is no better than guessing one value for all (rev-vdW-DF2 was 4.0 decades off, too high in 8, and misses). About half of those references are our estimates from the dose that saturates a face, whereas the calculation is for its best site. The 12 chances that H₂ or CH₄ reacts at a collision with a metal were 1.6 decades off, too high in 12, which passes (rev-vdW-DF2 was 1.0 decades off, too high in 10, and passes). The 43 full layers' densities were 27% off, which misses. On metals the outcome was right for 42 of 43 molecules that react on heating, and 18 of 27 that leave whole, which misses. Another 5 of its slowest cases hadn't ended. No rate was checked for a precursor of Mo, Ru or Hf, on a native oxide, or for any precursor on a layer. These are calculated steps on ideal slabs, and no forecast of whether or where a film grows, even where the methods agree. A rule that we built on such steps called 22 of 50 published cases of selective deposition rightly (44%), where always saying “no selectivity” gets 25."], "members": [{"member": "H₂ [hydrogen]", "note": "CH₃O₃S* + H₂ → MeSO₃H + H*. A stretch of its way has no located saddle, and a higher one may lie there. In r²SCAN+rVV10 its products lie 1.31 eV above that top, which can matter more to its rate. Its cell is the wider one. The layer is crowded, in that its weakest molecule gains 1.0 eV less than a lone one in r²SCAN+rVV10. Any one molecule's loss can relieve that, so a fast loss may only thin the layer. ", "r²SCAN+rVV10": 0.8, "rev-vdW-DF2": 0.82, "optB88-vdW": 0.88}, {"member": "H₂O [water]", "note": "CH₃O₃S* + H₂O → MeSO₃H + OH*. Its cell is the wider one. The layer is crowded, in that its weakest molecule gains 1.0 eV less than a lone one in r²SCAN+rVV10. Any one molecule's loss can relieve that, so a fast loss may only thin the layer. ", "r²SCAN+rVV10": 1.8, "rev-vdW-DF2": 2.18, "optB88-vdW": 2.0}], "agreement": {"margin": 0.03, "all methods": {"on_each_member's_sign": {"agree": 2, "disagree": 0}, "on_each_pair's_order": {"agree": 1, "disagree": 0}}, "rev-vdW-DF2 against r²SCAN+rVV10": {"on_each_member's_sign": {"agree": 2, "disagree": 0}, "on_each_pair's_order": {"agree": 1, "disagree": 0}, "mean_difference": 0.2, "mean_absolute_difference_as_percent_of_the_mean_size": 15.4, "mean_absolute_difference_in_changes_between_members_as_percent_of_their_mean_size": 36.0}, "optB88-vdW against r²SCAN+rVV10": {"on_each_member's_sign": {"agree": 2, "disagree": 0}, "on_each_pair's_order": {"agree": 1, "disagree": 0}, "mean_difference": 0.14, "mean_absolute_difference_as_percent_of_the_mean_size": 10.8, "mean_absolute_difference_in_changes_between_members_as_percent_of_their_mean_size": 12.0}}}, {"quantity": "the fastest reaction's barrier from the bound molecule, in eV", "methods_and_checks": ["Each member is the first loss from one small, full layer, of a molecule from its better-held half (or of the nearest pairs, for a disulfide). A molecule's going back as it came is left out of the losses by heat. Which sorts were searched depends on what lies near those molecules, such as a proton of the face's, so a difference between members may be their packings' doing. A lower path, or another reaction altogether, may exist. Plane-wave PAW DFT on slabs in the DFT code. Learned potentials proposed the structures, r²SCAN+rVV10 converged them, and any other method is a single point on those. Energies have no zero-point terms. The fastest of the searched reactions is taken for each member, by transition-state theory at 250 °C and 10 Pa, so its sort can change along the series. No rate can exceed the gas's collisions with a site. A star marks what is bound to the surface, and an amorphous face is one small patch, whose sites may not be typical. A product can fall back until its by-product leaves, or until a further step uses it up, which is assumed to take a second. An H atom that splits off an arriving molecule on a metal is assumed not to return. This method's transition states missed our check against measurements: r²SCAN+rVV10 put 18 of 19, mostly of small molecules on silicon and metals, lower against the gas than experiments do, and was off by 0.38 eV on average (76% of their mean size, or 3.7 decades in a rate at 250 °C), and rev-vdW-DF2 by 0.30 eV (59%). A second check judged r²SCAN+rVV10's mean errors by pass marks that we fixed beforehand. Its measurements are mostly of small molecules, and its desorptions mostly of weakly bound ones, near 200 K. The 55 free-energy barriers to desorption from metals were 22% off, mostly too high, which passes, but is no better than guessing one value for all (rev-vdW-DF2 was 30% off, mostly too low, and misses). Without Au and Ag r²SCAN+rVV10's error is 32%, which would miss. The 31 on bare oxides and graphite were 18% off, which passes (rev-vdW-DF2 was 29% off, and misses). The 20 prefactors of desorption were 1.5 decades off, mostly too high, which only just passes, but is no better than guessing one value for all. The 16 free-energy barriers to a first reaction on metals were 26% off, mostly too low, which misses (rev-vdW-DF2 was 26% off, mostly too low, and misses). The 14 free-energy barriers to a layer's decomposition on metals were 51% off, mostly too high, which misses, and is no better than guessing one value for all (rev-vdW-DF2 was 50% off, and misses). The worst was four times too high, in a perfect layer that left its fragments no free site, and 3 more layers gave no value. The 10 chances that a precursor reacts at a collision were 4.2 decades off, too high in 8, which misses, and is no better than guessing one value for all (rev-vdW-DF2 was 4.0 decades off, too high in 8, and misses). About half of those references are our estimates from the dose that saturates a face, whereas the calculation is for its best site. The 12 chances that H₂ or CH₄ reacts at a collision with a metal were 1.6 decades off, too high in 12, which passes (rev-vdW-DF2 was 1.0 decades off, too high in 10, and passes). The 43 full layers' densities were 27% off, which misses. On metals the outcome was right for 42 of 43 molecules that react on heating, and 18 of 27 that leave whole, which misses. Another 5 of its slowest cases hadn't ended. No rate was checked for a precursor of Mo, Ru or Hf, on a native oxide, or for any precursor on a layer. These are calculated steps on ideal slabs, and no forecast of whether or where a film grows, even where the methods agree. A rule that we built on such steps called 22 of 50 published cases of selective deposition rightly (44%), where always saying “no selectivity” gets 25."], "members": [{"member": "H₂ [hydrogen]", "note": "CH₃O₃S* + H₂ → MeSO₃H + H*. A stretch of its way has no located saddle, and a higher one may lie there. In r²SCAN+rVV10 its products lie 1.31 eV above that top, which can matter more to its rate. Its cell is the wider one. The layer is crowded, in that its weakest molecule gains 1.0 eV less than a lone one in r²SCAN+rVV10. Any one molecule's loss can relieve that, so a fast loss may only thin the layer. ", "r²SCAN+rVV10": 1.57, "rev-vdW-DF2": 1.43, "optB88-vdW": 1.43}, {"member": "H₂O [water]", "note": "CH₃O₃S* + H₂O → MeSO₃H + OH*. Its cell is the wider one. The layer is crowded, in that its weakest molecule gains 1.0 eV less than a lone one in r²SCAN+rVV10. Any one molecule's loss can relieve that, so a fast loss may only thin the layer. ", "r²SCAN+rVV10": 2.32, "rev-vdW-DF2": 2.66, "optB88-vdW": 2.51}], "agreement": {"margin": 0.03, "all methods": {"on_each_member's_sign": {"agree": 2, "disagree": 0}, "on_each_pair's_order": {"agree": 1, "disagree": 0}}, "rev-vdW-DF2 against r²SCAN+rVV10": {"on_each_member's_sign": {"agree": 2, "disagree": 0}, "on_each_pair's_order": {"agree": 1, "disagree": 0}, "mean_difference": 0.1, "mean_absolute_difference_as_percent_of_the_mean_size": 12.3, "mean_absolute_difference_in_changes_between_members_as_percent_of_their_mean_size": 64.0}, "optB88-vdW against r²SCAN+rVV10": {"on_each_member's_sign": {"agree": 2, "disagree": 0}, "on_each_pair's_order": {"agree": 1, "disagree": 0}, "mean_difference": 0.025, "mean_absolute_difference_as_percent_of_the_mean_size": 8.5, "mean_absolute_difference_in_changes_between_members_as_percent_of_their_mean_size": 44.0}}}, {"quantity": "the fastest reaction's effective free-energy barrier G at 250 °C and 10 Pa, in eV, such that its rate for a site is (kT/h) exp(−G/kT)", "methods_and_checks": ["Each member is the first loss from one small, full layer, of a molecule from its better-held half (or of the nearest pairs, for a disulfide). A molecule's going back as it came is left out of the losses by heat. Which sorts were searched depends on what lies near those molecules, such as a proton of the face's, so a difference between members may be their packings' doing. A lower path, or another reaction altogether, may exist. Plane-wave PAW DFT on slabs in the DFT code. Learned potentials proposed the structures, r²SCAN+rVV10 converged them, and any other method is a single point on those. Energies have no zero-point terms. The fastest of the searched reactions is taken for each member, by transition-state theory at 250 °C and 10 Pa, so its sort can change along the series. No rate can exceed the gas's collisions with a site. A star marks what is bound to the surface, and an amorphous face is one small patch, whose sites may not be typical. A product can fall back until its by-product leaves, or until a further step uses it up, which is assumed to take a second. An H atom that splits off an arriving molecule on a metal is assumed not to return. This method's transition states missed our check against measurements: r²SCAN+rVV10 put 18 of 19, mostly of small molecules on silicon and metals, lower against the gas than experiments do, and was off by 0.38 eV on average (76% of their mean size, or 3.7 decades in a rate at 250 °C), and rev-vdW-DF2 by 0.30 eV (59%). A second check judged r²SCAN+rVV10's mean errors by pass marks that we fixed beforehand. Its measurements are mostly of small molecules, and its desorptions mostly of weakly bound ones, near 200 K. The 55 free-energy barriers to desorption from metals were 22% off, mostly too high, which passes, but is no better than guessing one value for all (rev-vdW-DF2 was 30% off, mostly too low, and misses). Without Au and Ag r²SCAN+rVV10's error is 32%, which would miss. The 31 on bare oxides and graphite were 18% off, which passes (rev-vdW-DF2 was 29% off, and misses). The 20 prefactors of desorption were 1.5 decades off, mostly too high, which only just passes, but is no better than guessing one value for all. The 16 free-energy barriers to a first reaction on metals were 26% off, mostly too low, which misses (rev-vdW-DF2 was 26% off, mostly too low, and misses). The 14 free-energy barriers to a layer's decomposition on metals were 51% off, mostly too high, which misses, and is no better than guessing one value for all (rev-vdW-DF2 was 50% off, and misses). The worst was four times too high, in a perfect layer that left its fragments no free site, and 3 more layers gave no value. The 10 chances that a precursor reacts at a collision were 4.2 decades off, too high in 8, which misses, and is no better than guessing one value for all (rev-vdW-DF2 was 4.0 decades off, too high in 8, and misses). About half of those references are our estimates from the dose that saturates a face, whereas the calculation is for its best site. The 12 chances that H₂ or CH₄ reacts at a collision with a metal were 1.6 decades off, too high in 12, which passes (rev-vdW-DF2 was 1.0 decades off, too high in 10, and passes). The 43 full layers' densities were 27% off, which misses. On metals the outcome was right for 42 of 43 molecules that react on heating, and 18 of 27 that leave whole, which misses. Another 5 of its slowest cases hadn't ended. No rate was checked for a precursor of Mo, Ru or Hf, on a native oxide, or for any precursor on a layer. These are calculated steps on ideal slabs, and no forecast of whether or where a film grows, even where the methods agree. A rule that we built on such steps called 22 of 50 published cases of selective deposition rightly (44%), where always saying “no selectivity” gets 25."], "members": [{"member": "H₂ [hydrogen]", "note": "CH₃O₃S* + H₂ → MeSO₃H + H*. A stretch of its way has no located saddle, and a higher one may lie there. In r²SCAN+rVV10 its products lie 1.31 eV above that top, which can matter more to its rate. In r²SCAN+rVV10 that rate is 10^-11.6 s⁻¹. Its cell is the wider one. The layer is crowded, in that its weakest molecule gains 1.0 eV less than a lone one in r²SCAN+rVV10. Any one molecule's loss can relieve that, so a fast loss may only thin the layer. ", "r²SCAN+rVV10": 2.55, "rev-vdW-DF2": 2.13, "optB88-vdW": 2.33}, {"member": "H₂O [water]", "note": "CH₃O₃S* + H₂O → MeSO₃H + OH*. In r²SCAN+rVV10 that rate is 10^-17.9 s⁻¹. Its cell is the wider one. The layer is crowded, in that its weakest molecule gains 1.0 eV less than a lone one in r²SCAN+rVV10. Any one molecule's loss can relieve that, so a fast loss may only thin the layer. ", "r²SCAN+rVV10": 3.21, "rev-vdW-DF2": 3.59, "optB88-vdW": 3.41}], "agreement": {"margin": 0.05, "all methods": {"on_each_member's_sign": {"agree": 2, "disagree": 0}, "on_each_pair's_order": {"agree": 1, "disagree": 0}}, "rev-vdW-DF2 against r²SCAN+rVV10": {"on_each_member's_sign": {"agree": 2, "disagree": 0}, "on_each_pair's_order": {"agree": 1, "disagree": 0}, "mean_difference": -0.02, "mean_absolute_difference_as_percent_of_the_mean_size": 13.9, "mean_absolute_difference_in_changes_between_members_as_percent_of_their_mean_size": 121.2}, "optB88-vdW against r²SCAN+rVV10": {"on_each_member's_sign": {"agree": 2, "disagree": 0}, "on_each_pair's_order": {"agree": 1, "disagree": 0}, "mean_difference": -0.01, "mean_absolute_difference_as_percent_of_the_mean_size": 7.3, "mean_absolute_difference_in_changes_between_members_as_percent_of_their_mean_size": 63.6}}}]}